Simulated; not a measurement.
{"formula": "Na3Tl3MnBr8", "space_group": "R-3m", "property": "altermagnetism and spin splitting", "method": {"name": "r²SCAN+U+rVV10 (U = 1.7 eV on Mn)", "program": "dft", "known_error": "Its classing of a given order agreed with a second analysis for all 137 antiferromagnets in our tests, so it is as sure as the calculated order and structure."}, "notes": ["These values belong to the calculated collinear order, which may well not be the real one, and another order would have others.", "The values leave out spin–orbit coupling.", "The remaining notes are on the crystal's structure and ground state.", "In our tests on five chlorides and bromides, the gap in r²SCAN with a U was up to 1.5 eV too narrow.", "With spin–orbit coupling a gap in r²SCAN+U+rVV10 is usually too narrow, so it needn't be nearer the real one than the gap without.", "r²SCAN+U+rVV10 can choose the wrong magnetic order, or give one to a crystal that really has none."], "caution": "The crystal's structure or ground state is in some doubt; see the notes after the results.", "values": {"is_altermagnet": false, "largest_spin_moment_within_a_sphere_μB": 4.59}, "structure": {"cell": {"a": 8.428, "c": 23.034}, "sites": [["Na", "9d", 0.5, 0, 0.5], ["Tl", "9e", 0.5, 0, 0], ["Mn", "3b", 0, 0, 0.5], ["Br", "6c", 0, 0, 0.2378], ["Br", "18h", 0.1547, 0.8453, 0.5668]], "relaxed_in": "r²SCAN+U+rVV10 (U = 1.7 eV on Mn)", "starting_structure": "a calculated one from the Alexandria database"}, "ground_state": {"method": "r²SCAN+U+rVV10", "program": "dft", "energy_above_hull_meV_per_atom": 39, "magnetic_order": "antiferromagnetic", "kind_of_order_is_decided_in_this_method": false}, "notes_on_the_results": {"notes": ["In the calculated order, spins are opposed in 2/3 of the Mn–Mn pairs at 8.43 Å and in 2/3 at 9.09 Å. The real crystal's pattern can be another.", "It isn't an altermagnet, since a translation takes one spin's atoms to the other's, which makes the two spins' bands the same at every k-point. None of the orders that were searched is one.", "The remaining notes are on the crystal's structure and ground state.", "The magnetic order is undecided, since the lowest states are too close to rank with confidence. The spins lie 8.4 Å or more apart and hardly couple, so they would be paramagnetic at all but the lowest temperatures.", "The ground state's band edges weren't searched for again with spin–orbit coupling, so its gap with that may be too wide."]}}